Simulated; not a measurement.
{"formula": "Rb2Na3ReO6", "space_group": "C2/m", "property": "point defect", "of": {"defect": "O vacancy", "site": ["O", "4i", 0.3033, 0, 0.6673]}, "method": {"name": "r²SCAN supercell at one k-point, searched from several starting structures in PBEsol, corrected for its size, and set against HSE06's band edges", "program": "VASP 6.6.1, with our DFT code for the band edges and the permittivity, and pydefect 0.10.1 for the correction", "known_error": "Seven anion vacancies' levels were 0.6 eV from measured ones on average; formation energies were 0.5 eV off for Schottky and Frenkel pairs, nearly all in halides, and a like calculation of neutral oxygen vacancies was 0.8 eV off."}, "notes": ["The remaining notes are on the crystal's structure and ground state.", "The gap in r²SCAN is typically 20 to 30% too narrow, by our tests."], "caution": "Some of these results are doubtful; see the notes after them.", "structure": {"cell": {"a": 5.78, "b": 10.392, "c": 6.466, "beta": 115.15}, "sites": [["Rb", "4g", 0, 0.3251, 0], ["Na", "2a", 0, 0, 0], ["Na", "4h", 0, 0.1659, 0.5], ["Re", "2d", 0, 0.5, 0.5], ["O", "4i", 0.3033, 0, 0.6673], ["O", "8j", 0.2179, 0.371, 0.6952]], "relaxed_in": "r²SCAN", "starting_structure": "a calculated one from the Open Quantum Materials Database"}, "values": {"host_band_gap_eV": 3.54, "stable_charges": [2, 1, 0], "further_charges_may_be_stable": true, "transition_levels": [{"charges": "+2/+1", "above_valence_band_eV": 2.19, "below_conduction_band_eV": 1.35}, {"charges": "+1/0", "above_valence_band_eV": null, "below_conduction_band_eV": null}], "formation_energy_with_fermi_level_at_valence_band_top_eV": {"+2": -4.84, "+1": -2.65, "0": null}, "formation_energy_with_fermi_level_in_mid_gap_eV": -1.3, "growth_for_these_energies": {"favours_the_defect": "most", "chemical_potentials_from_elements_at_0_K_eV": {"O": -3.33}, "in_equilibrium_with": ["the phases into which the crystal would decompose, in its place", "solid Na₅ReO₆ from the Materials Project", "solid Rb₅ReO₆ (structure by analogy)", "solid Rb₃ReO₄ (structure by analogy)", "solid Na₂O from the Materials Project"]}, "opposite_growth": {"chemical_potentials_from_elements_at_0_K_eV": {"O": -1.1}, "in_equilibrium_with": ["the phases into which the crystal would decompose, in its place", "O₂ gas at 1000 K and 1 bar"], "adds_to_formation_energy_eV": 2.23}, "unpaired_electrons": {"+2": 0, "+1": 1}, "capture_of_a_carrier": {"charge_before": 1, "captures": "hole", "zero_phonon_line_eV": 2.19, "relaxation_energy_eV": 0.77, "mean_phonon_energy_meV": 81, "huang_rhys_factor": 9.5, "classical_barrier_to_nonradiative_capture_eV": 0.66, "emission_peak_if_radiative_eV": 1.42, "emission_width_at_300_K_eV": 0.61}}, "ground_state": {"method": "r²SCAN", "program": "our DFT code", "energy_above_hull_meV_per_atom": 43, "magnetic_order": "none"}, "notes_on_the_results": {"notes": ["Charges from +2 to 0 were calculated, in a supercell of 48 atoms whose images lie 9.6 Å apart. There, at one mean-value k-point, away from Γ, VASP relaxed six defect structures with PBEsol, and then, with r²SCAN, the best at each charge that the defect held. A relaxation stops, often at its first step in the second functional, once it is predicted to gain under 4 meV more in the first or 8 meV in the second, and that gain is counted. One that runs out of steps may have up to 50 meV left. The size correction (after Kumagai and Oba) uses a static permittivity of 10.0 to 17.6 by axis. Of two sites it is on the one that is lowest at a charge of +2, by 0.12 eV in PBEsol. Its other charges were started only there, and on another site its levels may differ.", "Aligned by the mean electrostatic potential, HSE06's valence-band top lies 0.73 eV below r²SCAN's, and its conduction-band bottom 0.31 eV above r²SCAN's, whose gap is 2.50 eV with the supercell's settings. These values leave out spin–orbit coupling, which narrows the ground state's gap by 0.05 eV. Unless it is said below, a deep level stays put while those edges move, so its depth changes by that edge's shift.", "The level (+1/0) isn't given: a further electron may well be held like the one before it, but this method can't show how deeply. It isn't known whether the defect can turn negative.", "At a charge of +2, its nearest Re (at first 1.87 Å away) moves about 0.35 Å outwards. At a charge of +1, with one unpaired electron and 75% of the atoms' spin on one Re, its nearest Re (at first 1.87 Å away) moves about 0.4 Å outwards.", "These energies put the crystal 43 meV per atom above its competing phases of other formulas, so it is taken as level with them, which narrows the chemical potentials' range or fixes them.", "At a charge of +1 the defect can capture a hole from the valence-band top, which frees 2.19 eV. The atoms then move, by 1.5 amu^½ Å in mass-weighted distance, and give 0.77 eV to phonons, so the emission peaks at 1.42 eV. Of that relaxation, 0.30 eV is the correction for the cell's size, mostly for the ions' polarisation beyond it. The motion and its forces are only those within the cell. By the forces that set off that motion, the phonons' mean energy is 81 meV, and so the Huang–Rhys factor is 9.5. That makes the band 0.59 eV wide at half its height in the cold, and 0.61 eV at 300 K. The two states' parabolas cross 0.66 eV up, which is the classical barrier to capture without light. Any error in HSE06's gap passes into these energies. Stiff modes rule the phonons' mean energy, so the Huang–Rhys factor is a lower bound. The hole is taken from its band's edge, though by this method it first traps itself in this crystal, by 1.04 eV, which would lower the zero-phonon line by as much. In our tests in GaN, this method's emission peaks were 0.15 to 0.9 eV too low.", "These further numbers aren't settled. By r²SCAN's own states, at +2, +1 and 0, (+1/0) lies 0.55 eV inside the conduction band. A carrier in a wide orbital is counted from its band edge there, and moves with it from r²SCAN to HSE06. The energy of so spread an electron depends on the cell. At its one k-point, the perfect crystal's lowest empty level lies 0.03 eV above the conduction-band bottom.", "These numbers aren't settled, and are only for information. With the Fermi level at the valence-band top, the formation energy came out at 0.77 eV or less at a charge of 0. A bound isn't a run's energy, but that of the next charge with a weakly bound carrier added.", "O₂ is taken as no richer than at 1000 K and 1 bar, and all else is at 0 K. With the Fermi level less than 2.65 eV above the valence-band top its energy is below zero, so it would form until it had pushed the Fermi level back.", "HSE06 often makes so wide a gap too narrow, by a few tenths of an eV or, in the widest, by over 2 eV, so levels may lie further from one edge or both than is given, and one just inside the true gap may be missed. The edges' error also passes into the formation energies of charged states, and of those with a shallow or localised carrier."]}, "run_times": {"this_property": ["Our DFT code, r²SCAN single point (12 atoms, 4×4×4 k-mesh): 11 s on 4 vCPUs (Intel Xeon).", "Our DFT code, HSE06 single point (12 atoms, 4×4×4 k-mesh): 22 s on 16 vCPUs (AMD EPYC).", "Our DFT code, r²SCAN single point with band energies (12 atoms, 5×5×5 k-mesh, bands at 4 k-points): 13 s on 4 vCPUs (Intel Xeon).", "Our DFT code, r²SCAN DFPT Γ-point phonons, permittivity and Born charges with their ground state (12 atoms, 100 k-points, further k-points of its own for the field's response): 41 s on 16 vCPUs (Intel Xeon).", "pydefect, finite-size charge corrections, 8 runs: 2 s each on 4 vCPUs (AMD EPYC), summing to 16 s.", "Its runs, timed or not, include those on the perfect crystal, and any on an element, but not those behind its hull of competing phases."]}}